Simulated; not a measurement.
{"formula": "EuCuScS3", "space_group": "Cmcm", "property": "altermagnetism and spin splitting", "method": {"name": "r²SCAN", "program": "dft", "known_error": "Its classing of a given order agreed with a second analysis for all 137 antiferromagnets in our tests, so it is as sure as the calculated order and structure."}, "notes": ["These values belong to the calculated collinear order, which may well not be the real one, and another order would have others.", "The remaining notes are on the crystal's structure and ground state.", "r²SCAN can make the volume of a compound of divalent Eu 5% too small.", "r²SCAN puts europium's filled 4f states too high, so the real gap may be much wider than r²SCAN's.", "r²SCAN can choose the wrong magnetic order, or give one to a crystal that really has none."], "caution": "The crystal's structure or ground state is in some doubt; see the notes after the results.", "values": {"is_altermagnet": false, "largest_spin_moment_within_a_sphere_μB": 6.8}, "structure": {"cell": {"a": 3.804, "b": 12.679, "c": 9.71}, "sites": [["Eu", "4c", 0, 0.2503, 0.25], ["Cu", "4c", 0, 0.5273, 0.25], ["Sc", "4a", 0, 0, 0], ["S", "4c", 0, 0.9239, 0.25], ["S", "8f", 0, 0.3653, 0.5607]], "relaxed_in": "r²SCAN", "starting_structure": "a calculated one from the Open Quantum Materials Database"}, "ground_state": {"method": "r²SCAN", "program": "dft", "energy_above_hull_meV_per_atom": 0, "magnetic_order": "antiferromagnetic", "kind_of_order_is_decided_in_this_method": false}, "notes_on_the_results": {"notes": ["In the calculated order, spins are parallel out to 3.80 Å, and opposed in all of the Eu–Eu pairs at 5.21 Å and in none at 6.62 Å. The real crystal's pattern can be another.", "It isn't an altermagnet, since an inversion takes one spin's atoms to the other's, which makes the two spins' bands the same at every k-point. None of the orders that were searched is one.", "The remaining notes are on the crystal's structure and ground state.", "The magnetic order is undecided, since the lowest states are too close to rank with confidence."]}}